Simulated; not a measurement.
{"formula": "Ba2FeV2O9", "space_group": "P2_1/m", "property": "magnetic ordering temperature, exchange couplings and magnons", "method": {"name": "r²SCAN+U (U = 2.5 eV on Fe and 1 eV on V) fit to collinear orders' energies, with a classical Monte Carlo", "program": "The DFT code and UppASD 6.0.2", "known_error": "On oxides and fluorides with a U it was mostly too low, and came within a quarter of the measured ordering temperature for 7 of 9 in our first test but only 1 of 11 in a second, where it gave 0.1 to 2 times the measured one, and it was far too high for a ferromagnetic iodide."}, "notes": ["These values belong to the calculated collinear order, which may well not be the real one, and another order would have others.", "The couplings are from the energies of collinear orders, with the relaxed crystal held. 13 runs were made, in cells of up to 56 atoms. The k-meshes have 24 to 48 points.", "The Curie–Weiss temperature is much rougher than an ordering temperature, and can have the wrong sign where couplings compete.", "A coupling's neighbours are the number of such pairs that an atom of its first site has, on average.", "With the same couplings, quantum spins S would have mean-field and Curie–Weiss temperatures (S + 1)/S times as large as these classical ones.", "With a U the couplings and magnons may still be too strong. Classical spins order too low, which can hide that in the temperature.", "The remaining notes are on the crystal's structure and ground state.", "In our tests on oxides, the gap in r²SCAN with a U missed measured ones by 0.5 eV on average, and was about as often too wide as too narrow.", "r²SCAN+U can choose the wrong magnetic order, or give one to a crystal that really has none."], "caution": "Some of these results are doubtful; see the notes after them.", "structure": {"cell": {"a": 8.451, "b": 5.824, "c": 9.323, "beta": 114.34}, "sites": [["Ba", "2e", 0.293, 0.25, 0.4064], ["Ba", "2e", 0.7005, 0.25, 0.2299], ["Fe", "2a", 0, 0, 0], ["V", "2e", 0.5795, 0.25, 0.8054], ["V", "2e", 0.99, 0.25, 0.6851], ["O", "2e", 0.1241, 0.25, 0.5953], ["O", "2e", 0.1433, 0.25, 0.0676], ["O", "2e", 0.4793, 0.25, 0.9261], ["O", "2e", 0.7843, 0.25, 0.5511], ["O", "2e", 0.8125, 0.25, 0.918], ["O", "4f", 0.0252, 0.4995, 0.8008], ["O", "4f", 0.4889, 0.5177, 0.3134]], "relaxed_in": "r²SCAN+U (U = 2.5 eV on Fe and 1 eV on V)", "starting_structure": "a calculated one from the Alexandria database"}, "values": {"curie_temperature_K": null, "mean_field_temperature_K": 90, "curie_weiss_temperature_K": 90, "model_keeps_the_order": true, "magnon_bandwidth_meV": 22, "mean_spins_with_what_they_induce_μB": {"Fe": 4.0}, "chief_couplings": [{"pair": "Fe–Fe", "distance_Å": 2.91, "neighbours": 2, "J_meV": 11.1}, {"pair": "Fe–Fe", "distance_Å": 5.82, "neighbours": 2, "J_meV": 0.5}]}, "ground_state": {"method": "r²SCAN+U", "program": "dft", "energy_above_hull_meV_per_atom": 43, "magnetic_order": "ferromagnetic", "kind_of_order_is_decided_in_this_method": false}, "notes_on_the_results": {"notes": ["They are fitted to E = −Σ J e·e over pairs of unit vectors, so a positive J favours parallel spins. There are 4 couplings, out to 9.3 Å, which take in those of longer bonds. Of the couplings, 2 are too small to tell from none, and taken as none. The fit misses the energies by 0.01 meV per spin, where those energies span 22 meV per spin.", "All of one atom's couplings add up to: Fe +23.2 meV.", "In the model this order is stable against every small turn, so no spiral, canting or other order lies lower.", "In a classical Monte Carlo (UppASD) it orders at 2.9 K, against 90 K in mean field. Its couplings of over a twentieth of the strongest join the spins only into chains. The Monte Carlo's figure then rests on what little holds the order together, and on the shape of the sample that was simulated, so it isn't given as a value. Whether and where the real crystal orders would also depend on quantum fluctuations and on the anisotropy, which is left out.", "The magnons are from linear spin-wave theory without anisotropy, and some spins twist almost freely, at least in one direction, so no stiffness is given for the long waves.", "The remaining notes are on the crystal's structure and ground state.", "The magnetic order is undecided, since the lowest states are too close to rank with confidence."]}, "run_times": {"this_property": ["r²SCAN+U single point, 13 runs (spin-polarised): from 19 s (28 atoms, 48 k-points) to 63 s (56 atoms, 24 k-points) on 16 vCPUs (AMD EPYC), summing to 7.5 min.", "UppASD, classical Heisenberg Monte Carlo temperature scan with the model's ground state and spin waves (2 spins and 4 couplings per cell, supercells of some thousands of spins): 20 s on 16 vCPUs (AMD EPYC).", "Together these used 2.1 vCPU-hours."]}}